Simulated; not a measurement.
{"material": "ScCu₂Ga on Si(111)", "family": "metallic compounds on silicon and germanium", "design": {"semiconductor": "Si", "face": "(111)", "contact": "ScCu2Ga"}, "name": "ScCu₂Ga on Si(111)", "semiconductor": "Si", "semiconductor_face": "(111)", "contact": "ScCu2Ga", "contact_structure": "relaxed from COD 1524876", "contact_space_group": "Fm-3m", "spin": "none, so any magnetic order is left out", "terminating_element": null, "segregated_element": null, "method": "Periodic cells of alternating semiconductor and contact, each with two interfaces and its own orientation of the contact, which takes the strain. The learned potential PET-MAD chose each cell's endings and arrangement. Our DFT code then relaxed all but the semiconductor's middle in r²SCAN (PAW, 480 eV). A barrier joins r²SCAN's Fermi level to the bulk's HSE06 band edges through the electrostatic potential in that middle, with spin–orbit coupling in the valence edge. It and the interface energy are means of the cell's two interfaces. The interface energy is against the bulk semiconductor and the strained contact, whose strain energy is the learned potential's, at the chemical potentials given, which are in the middle of any range that is left free, and against the pure element for any added atoms. That with no reservoir has each cell at the potentials that favour it least, of those that the two crystals allow. A relaxation has settled once its forces are under 0.12 eV/Å and the next step promises under 0.03 eV, or once they are under 0.35 eV/Å and two steps have gained under 0.03 eV.", "check_against_measurements": {"summary": "This method failed its comparison with measurements on such contacts. Against published barriers of 12 compound contacts on Si and Ge, half of them sputtered nitrides and most with one reading, it was 0.30 eV off (root mean square). The difference between two contacts was 0.36 eV off, which is worse than the 0.26 eV of predicting none, and had the right sign in only 7 of 18 pairs that differ by 0.2 eV or more. Three of the nitrides, including the worst miss, had an amorphous layer at the interface, which the calculation lacks, but it fails without them too. SiGe and interface energies are unchecked. So these values are this method's, and aren't known to be a real contact's.", "properties": {}}, "notes": ["every interface is clean and at 0 K; the search lets the outer 3 to 4 Å of each crystal mix, which for a reactive metal can take up most or all of the contact, as that may be only 11 Å thick", "the search is short and can miss the lowest arrangement, and the barriers have no image lowering or band bending", "the k-mesh is shifted to leave out the zone's centre, so states at a band's very edge aren't sampled; a negative barrier means that the Fermi level lies in the band, and its size is rough", "VASP supplied the band edges' small steps from the k-mesh to the true extrema, and the spin–orbit shift"], "caution": "Some of these results are doubtful; see the notes after them.", "electron_barrier_eV": 0.24, "hole_barrier_eV": 0.88, "hse06_band_gap_eV": 1.12, "interface_energy_J_per_m2": 0.07, "interface_energy_with_no_reservoir_J_per_m2": 0.88, "values_are": "means over the cells", "cells_without_a_result": 0, "barrier_standard_error_eV": 0.14, "barrier_standard_error_is": "from the 0.14 eV by which such a contact's cells usually scatter", "chemical_potentials_against_the_elements_eV": {"Si": 0.0, "Sc": -0.55, "Cu": -0.27, "Ga": -0.55}, "cells": [{"contact_face": "(111)", "contact_strains_percent": [2.4, 2.4], "area_angstrom2": 51.3, "formula": "Cu23Ga9Sc15Si56", "electron_barrier_eV": 0.24, "hole_barrier_eV": 0.88, "interface_energy_J_per_m2": 0.07, "rough_electron_barriers_at_the_semiconductors_upper_and_lower_faces_from_the_field_in_its_middle_eV": [0.17, 0.31], "k_mesh": [4, 4, 1], "largest_force_eV_per_angstrom": 0.11, "relaxation_settled": true, "thickest_mixed_layer_angstrom": 1.9, "contact_atoms": 47, "contact_atoms_over_3.6_angstrom_from_the_semiconductors": 25, "structure_from_the_learned_potential": {"lattice_angstrom": [[7.693, 0.0, 0.0], [-3.846, 6.662, 0.0], [-4.238, 1.612, 35.905]], "species": ["Ga", "Ga", "Ga", "Cu", "Cu", "Cu", "Sc", "Sc", "Cu", "Cu", "Si", "Si", "Si", "Sc", "Si", "Sc", "Sc", "Si", "Si", "Si", "Si", "Si", "Si", "Si", "Si", "Si", "Si", "Si", "Si", "Si", "Si", "Si", "Si", "Si", "Si", "Si", "Si", "Si", "Si", "Si", "Si", "Si", "Si", "Si", "Si", "Si", "Si", "Si", "Si", "Si", "Si", "Si", "Si", "Si", "Si", "Si", "Si", "Si", "Si", "Si", "Si", "Si", "Si", "Si", "Si", "Sc", "Cu", "Si", "Si", "Sc", "Si", "Si", "Cu", "Cu", "Sc", "Sc", "Cu", "Cu", "Cu", "Ga", "Ga", "Ga", "Cu", "Cu", "Cu", "Sc", "Sc", "Sc", "Cu", "Cu", "Cu", "Ga", "Ga", "Ga", "Cu", "Cu", "Cu", "Sc", "Sc", "Sc", "Cu", "Cu", "Cu"], "cartesian_positions_angstrom": [[3.729, 0.986, -14.553], [-0.198, 3.239, -14.809], [3.776, 5.51, -14.612], [1.187, 1.161, -13.934], [4.916, 3.218, -13.802], [1.709, 4.468, -13.532], [-1.075, 5.471, -12.863], [5.893, 0.643, -12.662], [0.113, 2.876, -12.323], [3.816, 4.886, -12.052], [0.762, 0.532, -11.755], [5.512, 3.225, -11.498], [1.579, 4.531, -11.164], [2.984, 2.124, -11.862], [0.285, 6.449, -10.651], [-2.244, 5.541, -9.864], [-0.07, 2.199, -9.782], [1.959, 3.385, -8.482], [3.84, -0.025, -8.309], [5.734, 3.351, -8.225], [7.62, 0.029, -8.152], [0.028, 4.417, -7.46], [1.913, 1.159, -7.488], [3.797, 4.452, -7.464], [5.698, 1.137, -7.444], [1.923, 1.11, -5.104], [0.0, 4.442, -5.104], [5.77, 1.11, -5.104], [3.846, 4.442, -5.104], [3.846, 2.221, -4.318], [1.923, 5.552, -4.318], [0.0, 2.221, -4.318], [-1.923, 5.552, -4.318], [3.846, 2.221, -1.963], [1.923, 5.552, -1.963], [0.0, 2.221, -1.963], [-1.923, 5.552, -1.963], [-1.923, 3.331, -1.178], [-3.846, 6.662, -1.178], [1.923, 3.331, -1.178], [0.0, 6.662, -1.178], [-1.923, 3.331, 1.178], [-3.846, 6.662, 1.178], [1.923, 3.331, 1.178], [0.0, 6.662, 1.178], [0.0, 4.442, 1.963], [1.923, 1.11, 1.963], [3.846, 4.442, 1.963], [5.77, 1.11, 1.963], [0.0, 4.442, 4.318], [1.923, 1.11, 4.318], [3.846, 4.442, 4.318], [5.77, 1.11, 4.318], [1.923, 5.552, 5.104], [3.846, 2.221, 5.104], [-1.923, 5.552, 5.104], [0.0, 2.221, 5.104], [-1.896, 5.551, 7.405], [3.794, 2.194, 7.462], [1.869, 5.552, 7.488], [0.068, 2.257, 7.521], [5.745, 3.355, 8.075], [-3.8, 6.611, 8.188], [1.99, 3.387, 8.438], [-0.105, 6.635, 8.435], [5.794, 1.182, 9.604], [5.06, 3.922, 10.168], [3.945, 6.0, 10.496], [2.664, 3.985, 10.748], [1.322, 1.625, 11.601], [3.648, 0.008, 10.996], [-1.145, 2.798, 11.544], [4.146, 2.256, 11.74], [0.529, 4.526, 11.816], [6.087, 0.123, 12.56], [-2.115, 5.139, 12.619], [2.651, 3.827, 13.131], [3.267, 0.677, 13.452], [-0.279, 2.818, 13.651], [4.73, 2.706, 14.225], [0.696, 5.035, 14.358], [0.739, 0.526, 14.372], [-1.712, 4.803, 15.269], [5.796, 0.572, 15.222], [1.952, 2.61, 15.126], [3.281, 0.436, 16.095], [-0.52, 2.649, 16.242], [3.329, 4.935, 15.736], [4.51, 2.736, 16.749], [0.853, 4.906, 16.86], [0.728, 0.358, 17.006], [-1.799, 4.875, 17.854], [5.875, 0.431, 17.789], [2.038, 2.634, 17.788], [3.29, 0.388, 18.73], [-0.476, 2.552, 18.852], [3.322, 4.912, 18.463], [4.592, 2.654, 19.372], [0.776, 4.824, 19.466], [0.779, 0.368, 19.732], [-1.703, 4.69, 20.549], [5.79, 0.439, 20.359], [2.098, 2.648, 20.486]]}, "structure_relaxed_in_r2scan": {"lattice_angstrom": [[7.693, 0.0, 0.0], [-3.846, 6.662, 0.0], [-4.227, 1.565, 35.966]], "species": ["Ga", "Ga", "Ga", "Cu", "Cu", "Cu", "Sc", "Sc", "Cu", "Cu", "Si", "Si", "Si", "Sc", "Si", "Sc", "Sc", "Si", "Si", "Si", "Si", "Si", "Si", "Si", "Si", "Si", "Si", "Si", "Si", "Si", "Si", "Si", "Si", "Si", "Si", "Si", "Si", "Si", "Si", "Si", "Si", "Si", "Si", "Si", "Si", "Si", "Si", "Si", "Si", "Si", "Si", "Si", "Si", "Si", "Si", "Si", "Si", "Si", "Si", "Si", "Si", "Si", "Si", "Si", "Si", "Sc", "Cu", "Si", "Si", "Sc", "Si", "Si", "Cu", "Cu", "Sc", "Sc", "Cu", "Cu", "Cu", "Ga", "Ga", "Ga", "Cu", "Cu", "Cu", "Sc", "Sc", "Sc", "Cu", "Cu", "Cu", "Ga", "Ga", "Ga", "Cu", "Cu", "Cu", "Sc", "Sc", "Sc", "Cu", "Cu", "Cu"], "cartesian_positions_angstrom": [[3.693, 0.995, -14.596], [-0.188, 3.236, -14.881], [3.774, 5.481, -14.715], [1.16, 1.084, -13.96], [4.874, 3.222, -13.878], [1.7, 4.505, -13.616], [-1.056, 5.485, -12.898], [5.892, 0.654, -12.739], [0.153, 2.864, -12.407], [3.812, 4.924, -12.098], [0.756, 0.538, -11.746], [5.546, 3.231, -11.648], [1.569, 4.548, -11.292], [2.973, 2.13, -11.898], [0.281, 6.411, -10.667], [-2.242, 5.45, -9.911], [-0.131, 2.281, -9.839], [1.941, 3.317, -8.429], [3.857, -0.023, -8.316], [5.722, 3.368, -8.168], [7.627, 0.044, -8.207], [0.03, 4.421, -7.453], [1.907, 1.128, -7.46], [3.763, 4.466, -7.467], [5.711, 1.137, -7.439], [1.923, 1.11, -5.104], [0.0, 4.442, -5.104], [5.77, 1.11, -5.104], [3.846, 4.442, -5.104], [3.846, 2.221, -4.318], [1.923, 5.552, -4.318], [0.0, 2.221, -4.318], [-1.923, 5.552, -4.318], [3.846, 2.221, -1.963], [1.923, 5.552, -1.963], [0.0, 2.221, -1.963], [-1.923, 5.552, -1.963], [-1.923, 3.331, -1.178], [-3.846, 6.662, -1.178], [1.923, 3.331, -1.178], [0.0, 6.662, -1.178], [-1.923, 3.331, 1.178], [-3.846, 6.662, 1.178], [1.923, 3.331, 1.178], [0.0, 6.662, 1.178], [0.0, 4.442, 1.963], [1.923, 1.11, 1.963], [3.846, 4.442, 1.963], [5.77, 1.11, 1.963], [0.0, 4.442, 4.318], [1.923, 1.11, 4.318], [3.846, 4.442, 4.318], [5.77, 1.11, 4.318], [1.923, 5.552, 5.104], [3.846, 2.221, 5.104], [-1.923, 5.552, 5.104], [0.0, 2.221, 5.104], [-1.898, 5.556, 7.404], [3.793, 2.203, 7.445], [1.86, 5.56, 7.48], [0.059, 2.263, 7.521], [5.731, 3.365, 8.099], [-3.804, 6.603, 8.18], [1.987, 3.395, 8.432], [-0.113, 6.649, 8.443], [5.791, 1.19, 9.623], [5.04, 3.939, 10.202], [3.948, 6.014, 10.504], [2.667, 3.971, 10.733], [1.341, 1.641, 11.728], [3.691, 0.011, 11.05], [-1.108, 2.838, 11.525], [4.177, 2.276, 11.763], [0.568, 4.516, 11.823], [6.115, 0.152, 12.571], [-2.099, 5.144, 12.622], [2.687, 3.873, 13.118], [3.297, 0.673, 13.466], [-0.349, 2.825, 13.676], [4.679, 2.703, 14.258], [0.714, 5.015, 14.35], [0.738, 0.534, 14.403], [-1.689, 4.788, 15.277], [5.793, 0.569, 15.252], [1.94, 2.632, 15.124], [3.282, 0.433, 16.089], [-0.53, 2.647, 16.272], [3.348, 4.941, 15.742], [4.493, 2.737, 16.751], [0.892, 4.906, 16.822], [0.742, 0.372, 17.013], [-1.817, 4.848, 17.853], [5.866, 0.418, 17.803], [2.034, 2.632, 17.797], [3.269, 0.372, 18.72], [-0.49, 2.511, 18.89], [3.309, 4.887, 18.467], [4.57, 2.617, 19.394], [0.764, 4.808, 19.446], [0.784, 0.341, 19.733], [-1.711, 4.638, 20.561], [5.812, 0.406, 20.369], [2.073, 2.638, 20.468]]}}], "notes_on_the_results": {"notes": ["in its cell the two crystals have mixed, so the interface isn't abrupt: the barrier there is that of the mixed layer found, and not of the contact's own crystal and face, and the interface energy includes the heat of that reaction, as far as this thin cell and short search let it go", "the search could add or remove atoms at the chemical potentials given, as if from a reservoir, and the interface energy includes what that gained; had the two crystals been their only source, with pure elements left over, the same cells would give 0.88 J/m², or less if those elements reacted in turn"]}, "run_times": ["structure search with the learned potential PET-MAD (103 atoms): 587 s on 16 vCPUs (AMD EPYC).", "r²SCAN relaxation in our DFT code (103 atoms): 52 s on 16 vCPUs (AMD EPYC).", "r²SCAN single point in our DFT code (103 atoms): 286 s on 16 vCPUs (AMD EPYC)."]}